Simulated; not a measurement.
{"film": "amorphous Ga–Zn oxide (Ga:Zn = 5:1)", "defect": "one added H", "series": "Added H atoms in amorphous Ga–Zn oxide (Ga:Zn = 5:1), from site to site", "method": "Plane-wave PAW DFT in our DFT code, at the one k-point (¼, ¼, ¼) and at the film's own fixed lattice. r²SCAN found the structures, with the middle of a smooth cutoff at 330 eV in the searches and then at 540 eV. HSE06, DD-PBE0 and HISS are single points at those structures, at 510 eV. DD-PBE0 has 1/ε∞ = 0.309 of exact exchange, by the film's calculated ε∞, and HISS is a double range-separated hybrid. An even number of electrons was relaxed without spin, and then tested for a lower magnetic state in r²SCAN, but in the hybrids only at saddles with a narrow gap. \"HSE06, relaxed\" is no single point, but has each structure converged again in HSE06. At each charge DFT relaxed starting structures about the site, and for a full shell that stayed there a learned potential proposed more. The lowest form at the site was taken, which needn't be the lowest in the cell. Where hops were searched, it then settled, step by step, into any lower minimum that it reaches with its electrons kept, either over less than 0.2 eV or, if that minimum is no hop away, by a way no higher than its lowest hop. Values are for the settled form unless they say otherwise. H was searched throughout one sphere, of radius 3.5 Å about an O, so its forms lie at different places. At +1 it's a hydroxyl. At −1 it was searched as H⁻ on metal, and separately as a hydroxyl beside two electrons that metals trap within 4.2 Å of the H, and a level takes the lower of those in each method unless it says otherwise. That second search mostly began by drawing two metals together as the O between them made way. It had no learned potential, hops or settling, so how fast its form arises is unknown, and charge 0 wasn't started from it. A formation energy has the Fermi level at the conduction edge, counts O from ½O₂ and H from ½H₂ at rest, and has Kumagai and Oba's correction for a charge's images. A level (q/q′) is the Fermi level at which those charges tie. Levels are counted from the same method's conduction edge in the perfect cell, with its atoms at rest, so a negative one is in the gap and a positive one in the band. That edge is at Γ, from a 2×2×2 mesh. Electrons that spread over more than a quarter of the atoms are the band's, and give no value. Atoms' shares and charges, lengths and harmonic wavenumbers are r²SCAN's. A free energy adds the ideal gas and three modes for each atom that comes or goes, and no other change in the film's vibrations or edges. To see whether the glass itself had relaxed, each full shell's form was undone, with any missing O put back in the best of up to 25 holes. A form one hop away wasn't, and may include such a gain. It's the end of one of the lowest few hops, and others may end lower. In, Ga and Zn count as bonded to O within 2.65, 2.35 and 2.5 Å, and to H within 2.45, 2.2 and 2.25. A bond to O is broken or made if it passes that by 0.15 Å on both sides. Coordinates are in Å from the O, the vacant site, the H or the middle of two H.", "film's_making": "The film is modelled by 8 cubic, periodic and stoichiometric cells of 174 atoms, with no surface and no hydrogen of their own. A learned potential cooled each from a melt, at 10 K/ps from 1,900 to 700 K, at no pressure. r²SCAN relaxed the cells to zero pressure, though a cube keeps a shear stress of about 1 GPa, and aged them: it put a vacancy (neutral, and +2) or a proton at each O, or a hydride beside each metal atom, relaxed, undid that and relaxed again, and kept any form that was over 0.04 eV lower with no O–O or metal–metal bond. A wider search can still find lower ones. A sputtered or ALD film isn't made so, and its structure may differ.", "known_errors": "At 34 sites r²SCAN's search was repeated with twice the effort and another seed. Of their 60 forms, 49 kept their energy within 0.05 eV. Seven came out lower, by up to 0.4 eV (about 30% of r²SCAN's gap), and four higher, by up to 0.75. Forms in five compositions were relaxed again in cells eight times as large, in r²SCAN at the lower cutoff and with no new search. Some bare vacancies then gave their electrons to the band, and fell by 0.4 to 1.5 eV (30% of r²SCAN's gap or more), so the small cell can hold forms that a film wouldn't. They were all three neutral ones whose filled level lay within 0.3 eV of the conduction edge, three of 13 from there to 0.7, and seven of nine at +1 within 0.6, but none of 13 deeper forms. With electrons kept at the defect, 39 levels moved by 0.05 eV (root mean square; 4% of that gap), and 81 formation energies by 0.06, but 20 others, in which more than five atoms move over 0.5 Å, by 0.18 (15%). At the same structures, 16 r²SCAN levels differed in VASP by 0.04 eV, and 40 formation energies by 0.07 (root mean squares; 3 and 5% of the gap). From each method's conduction edge, 29 levels lay on average 0.57 eV higher in r²SCAN than in the RPA with G₀W₀'s edge, and 0.40 higher in HSE06 (19 and 14% of G₀W₀'s gap). DD-PBE0's and HISS's differed from the RPA's by 2 and 5% of it (root mean squares), though their gaps are 17% wider. Those tests were made before the hydroxyl was searched at −1. With about twice the starts its energy stayed within 0.05 eV at 17 of 24 sites, fell at six, by up to 0.3 eV (about 25% of r²SCAN's gap), and rose at one, by 0.4. A site then also starts from the whole cell's other minima, which lowered about one in eight, by a median of 0.3 eV and up to 1.2. Others may be missed by as much. In cells eight times as large, 20 forms with two electrons trapped beside one H were relaxed again too. Five of the nine whose filled level lay over r²SCAN's conduction edge or within 0.3 eV of it gave them to the band, but none of 11 deeper ones. With their electrons kept, their levels moved by 0.05 eV (root mean square; 3% of r²SCAN's gap). With the hydroxyl, 13 r²SCAN levels differed in VASP by 0.02 eV (2% of the gap), and 11 lay on average 0.57 eV over the RPA's, HSE06's 0.36 over, DD-PBE0's 0.04 under and HISS's 0.06 over (19, 12, 1 and 2% of G₀W₀'s gap). The correction for images puts its whole charge at the H, which by a model of two point charges lowers its level by about 0.02 eV.", "lab_check": "We found no measured thermodynamic level or formation energy of this defect in an amorphous film, so those and their trends with composition are unchecked. r²SCAN and HSE06 make H a shallow donor in crystalline ZnO, In₂O₃ and β-Ga₂O₃, as H or muonium is observed to be, while DD-PBE0 and HISS put its (+1/−1) level 0.3 eV under β-Ga₂O₃'s conduction edge. In dense amorphous InGaZnO₄ each method makes the lowest H⁺ stabler than the lowest H⁻ up to the conduction edge, in all eight cells, and in HSE06 no neutral atom was stable at any of 58 sites, as measured carriers and muons imply. A hydroxyl beside two trapped electrons, which was searched after that check, is stabler than the cell's lowest H⁺ at the edge in one of them in DD-PBE0 and HISS, and in none in r²SCAN or HSE06. With no bar set, H⁻'s filled level there (at the 50 or so sites where it stood out from the valence band) was on average 27% shallower in HSE06 than a measured state that grows with H but may be OH's, and 3 to 6% deeper in HISS and DD-PBE0. Five of hydrogen's harmonic wavenumbers in crystalline ZnO and In₂O₃ were 5.3% from measured ones in r²SCAN (root mean square, with the stretches' anharmonicity taken out), which just misses our bar of 5%. HSE06's gap of amorphous InGaZnO₄ is 21% under measured ones, and DD-PBE0's and HISS's are 8 to 9% over.", "cell": {"atoms": "Ga60 Zn12 O102", "side_Å": 12.86, "film's_density_g/cm³": 5.2}, "site": "cell 7, site 167, an O that was chosen at random, apart from its cell's others", "cell's_gap_eV": {"r²SCAN": 2.26, "HSE06": 3.5, "DD-PBE0": 4.81, "HISS": 4.45, "HSE06, relaxed": 3.53}, "calculated_static_permittivity_in_the_correction": 11.0, "charges": [{"charge": "+1", "starting_structures": "56, of which 16 went to another place or bonding", "hydrogen_is": "a hydroxyl", "hydrogen": [{"nearest_O_Å": 0.969, "next_O_Å": 2.42, "between_those_O_Å": 3.08, "nearest_O's_metals": "Ga at 1.90 Å (4 O), Ga at 1.90 Å (4 O)", "Bader_charge_e": 0.63}], "from_the_chosen_site_Å": 3.83, "film's_change": {"furthest_move": "O by 0.47 Å", "bonds_broken": "1 Zn–O"}, "atoms_within_3.5_Å_xyz": "H 0.00 0.00 0.00; O -0.31 -0.52 -0.75; O 1.78 -0.63 1.51; Ga 1.09 -1.14 -1.88; Ga -2.13 -0.26 -1.24; O -1.17 -1.16 1.94; O 1.84 1.89 -0.19; O -2.49 1.23 -0.26; Ga 0.53 -1.88 2.02; O 2.73 -0.88 -1.11; Zn -2.53 0.60 1.68; Zn 2.35 1.33 1.81; Ga 3.18 0.89 -0.86", "H's_wavenumbers_cm⁻¹": [3692, 1015, 553], "formation_energy_eV": {"r²SCAN": -0.25, "HSE06": 0.02, "DD-PBE0": 0.55, "HISS": 0.38, "HSE06, relaxed": 0.05}, "of_which_the_images'_correction_in_r²SCAN_eV": 0.14}, {"charge": "0", "searched_without": "any start from the hydroxyl beside trapped electrons, which with one electron may be a form too, and the lowest", "starting_structures": "2, of which 1 trapped their charge elsewhere in the film and 1 gave electrons to the conduction band", "no_form": "r²SCAN found none here, and the hybrids weren't tried."}, {"charge": "−1", "searched_as": "H⁻ on metal", "starting_structures": "45, of which 14 went to another place or bonding and 2 gave electrons to the conduction band", "hydrogen_is": "H on metal", "hydrogen": [{"nearest_O_Å": 2.688, "its_metals": "Ga at 1.55 Å (3 O), Zn at 2.02 Å (4 O)", "Bader_charge_e": -0.37}], "from_the_chosen_site_Å": 3.11, "film's_change": {"furthest_move": "O by 2.05 Å", "move_over_0.5_Å": "6 O and 2 Ga", "bonds_broken": "5 Ga–O", "bonds_made": "1 Ga–O"}, "atoms_within_3.5_Å_xyz": "H 0.00 0.00 0.00; Ga -0.48 1.17 0.89; Zn 1.33 0.27 -1.50; O -0.13 -0.35 -2.66; O 0.37 -2.67 -0.10; O 2.68 0.29 0.16; O -2.21 -1.33 -1.10; O -1.48 2.43 -0.02; O -1.50 0.67 2.38; O 0.85 -1.08 2.58; O 0.74 2.49 1.38; Ga -1.94 0.13 -2.33; O 1.28 2.37 -1.50; Ga 2.46 1.81 1.20; Ga 0.55 -2.72 1.80", "H's_wavenumbers_cm⁻¹": [1936, 733, 638], "formation_energy_eV": {"r²SCAN": 0.76, "HSE06": 0.62, "DD-PBE0": 0.11, "HISS": 0.25, "HSE06, relaxed": 0.6}, "of_which_the_images'_correction_in_r²SCAN_eV": 0.11}, {"charge": "−1", "searched_as": "a hydroxyl beside two trapped electrons", "starting_structures": "86, of which 8 gave electrons to the conduction band, 22 went to another place or bonding and 1 trapped their charge elsewhere in the film", "hydrogen_is": "a hydroxyl", "hydrogen": [{"nearest_O_Å": 1.001, "next_O_Å": 1.61, "between_those_O_Å": 2.58, "nearest_O's_metals": "Ga at 1.89 Å (5 O), Ga at 1.89 Å (4 O)", "Bader_charge_e": 0.63}], "trapped_electrons": {"of_the_highest_filled_level": "Ga with 3 O has 26% (and gains 0.80 e), Zn with 3 O has 20% (and gains 0.40 e)", "closest_of_those_metals": "Ga–Zn at 2.49 Å, against 3.11 in the perfect film"}, "from_the_chosen_site_Å": 3.03, "film's_change": {"furthest_move": "O by 2.32 Å", "move_over_0.5_Å": "7 O, 1 Zn and 3 Ga", "bonds_broken": "4 Ga–O and 2 Zn–O", "bonds_made": "3 Ga–O"}, "atoms_within_3.5_Å_xyz": "H 0.00 0.00 0.00; O -0.05 0.09 -1.00; O -0.37 -0.31 1.54; Ga -1.87 0.40 -1.38; Ga 1.35 -0.91 1.86; Ga 1.50 -0.37 -1.99; Ga -1.53 -1.82 1.05; Zn -1.75 1.33 1.40; O -2.66 -0.40 0.37; O -2.07 2.00 -0.48; Zn -0.45 -2.84 -0.95; O 2.58 0.43 1.61; O 1.21 -2.16 -1.93; O 2.36 -2.06 0.80; O 3.10 0.11 -1.21", "H's_wavenumbers_cm⁻¹": [2963, 1303, 823], "trapped_electrons'_Kohn–Sham_level_eV": {"r²SCAN": -1.42, "HSE06": -2.18, "DD-PBE0": -3.34, "HISS": -2.83, "HSE06, relaxed": -2.17}, "formation_energy_eV": {"r²SCAN": 0.94, "HSE06": 0.76, "DD-PBE0": 0.29, "HISS": 0.55, "HSE06, relaxed": 0.73}, "of_which_the_images'_correction_in_r²SCAN_eV": 0.07, "relaxed_at_+1,_in_r²SCAN_at_the_lower_cutoff": {"over_the_form_given_at_+1_eV": 2.18, "film's_furthest_atom_from_its_first_place_Å": 1.99}}], "level_(+1/−1)_from_the_conduction_edge_eV": {"r²SCAN": 0.5, "HSE06": 0.3, "DD-PBE0": -0.22, "HISS": -0.06, "HSE06, relaxed": 0.27}, "that_level_with_each_form_at_−1_eV": {"searched as H⁻ on metal": {"r²SCAN": 0.5, "HSE06": 0.3, "DD-PBE0": -0.22, "HISS": -0.06, "HSE06, relaxed": 0.27}, "searched as a hydroxyl beside two trapped electrons": {"r²SCAN": 0.6, "HSE06": 0.37, "DD-PBE0": -0.13, "HISS": 0.09, "HSE06, relaxed": 0.34}}, "stable_charge_at_the_conduction_edge,_before_any_hop": {"r²SCAN": "+1", "HSE06": "+1", "DD-PBE0": "−1", "HISS": "−1", "HSE06, relaxed": "+1"}, "those_methods_agree_on_it": false, "notes": ["At charge +1, it settled outside the places or the bonding that were searched, and the values are for where it went.", "In the first form at −1, the film doesn't go back once the defect is undone, but in r²SCAN stays 1.60 eV over where it began.", "In the second form at −1, the film doesn't go back once the defect is undone, but in r²SCAN stays 1.60 eV over where it began."], "note_on_the_runs": "A run of rough relaxations has up to four, with the time of all and the steps of the longest.", "run_times": ["rough r²SCAN relaxations of a search, in our DFT code, 31 runs (174 to 175 atoms): 52 to 1,354 s each on 4 vCPUs (AMD EPYC, Intel Xeon).", "relaxations with a learned potential, and not DFT, 2 runs (175 atoms): 5 to 6 s each on one shared H100.", "rough r²SCAN relaxations of a search, in our DFT code, 3 runs (174 to 175 atoms): 71 to 423 s each on 8 vCPUs (AMD EPYC 9755).", "r²SCAN relaxation and single point, in our DFT code, 3 runs (174 to 175 atoms): 319 to 451 s each on 8 vCPUs (AMD EPYC 9755, Intel Xeon).", "single points in HSE06, DD-PBE0, HISS, with the search for lower states, in our DFT code, 4 runs (174 to 175 atoms): 38 to 47 s each on one H100.", "HSE06 relaxation and single point, in our DFT code, 4 runs (174 to 175 atoms): 21 to 26 s each on one H100.", "r²SCAN force constants by finite differences, in our DFT code, 3 runs (175 atoms): 382 to 710 s each on 8 vCPUs (AMD EPYC 9755).", "r²SCAN relaxation and single point, in our DFT code, 3 runs (174 to 175 atoms): 12 to 13 s each on one H100.", "the molecule H₂ in each method, in our DFT code (2 atoms): 41 s on one H200.", "rough r²SCAN relaxations of a search, in our DFT code, 24 runs (174 to 175 atoms): 11 to 45 s each on one H100.", "single points in r²SCAN, HSE06, DD-PBE0, HISS, with the search for lower states, in our DFT code (174 atoms): 127 s on one H100.", "single points in HSE06, with the search for lower states, in our DFT code (174 atoms): 41 s on one H100."]}